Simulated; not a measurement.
{"formula": "Ge3N4", "space_group": "Fd-3m", "property": "spin–orbit splittings at the band edges", "method": {"name": "r²SCAN with spin–orbit coupling", "program": "dft", "known_error": "In our tests on 11 semiconductors with no atom heavier than tellurium, r²SCAN's split-off energies were typically 5% under the measured ones (in Carrier and Wei, arXiv:cond-mat/0403409), while its gaps are usually too narrow, and its spin splittings have had only one test against measurement (Sakano et al., arXiv:1205.3005)."}, "notes": ["The bands, and so the gap, were made self-consistent with spin–orbit coupling, with no atom moved.", "The crystal has an inversion, which with time reversal keeps every level twofold, so no band's spins are split.", "Coordinates of k are in the reciprocal axes of the conventional cell.", "The remaining notes are on the crystal's structure and ground state.", "The gap in r²SCAN is typically 20 to 30% too narrow, by our tests."], "caution": "The crystal's structure or ground state is in some doubt; see the notes after the results.", "values": {"r²SCAN_gap_without_the_coupling_eV": 2.68, "r²SCAN_gap_with_the_coupling_eV": 2.66, "valence_top_at": "near k = (0.56, 0.56, 0.01)", "conduction_bottom_at": "Γ", "valence_spin_splitting_meV": 0, "valence_spin_splitting_coefficient_α_eV_Å": 0, "conduction_spin_splitting_meV": 0, "conduction_spin_splitting_coefficient_α_eV_Å": 0}, "structure": {"origin_choice": 2, "cell": {"a": 8.215}, "sites": [["Ge", "8a", 0.125, 0.125, 0.125], ["Ge", "16d", 0.5, 0.5, 0.5], ["N", "32e", 0.2581, 0.2581, 0.2581]], "relaxed_in": "r²SCAN", "starting_structure": "a calculated one from the Materials Project"}, "ground_state": {"method": "r²SCAN", "program": "dft", "energy_above_hull_meV_per_atom": 108, "magnetic_order": "none"}, "notes_on_the_results": {"notes": ["Without the coupling, the conduction edge at Γ is a threefold level. With it, the second pair of levels there lies 37 meV higher than the first, and the third 37 meV higher. The closest fit to one threefold level has a split-off energy of 37 meV. That doesn't count as a value, since without the coupling another level lies only 88 meV beyond it, and may be among those pairs.", "Without the coupling, the valence edge isn't a threefold level that lies clear of the other bands, so it gets no split-off energy.", "The remaining notes are on the crystal's structure and ground state.", "The crystal lies 108 meV per atom above another structure of this formula, one from the Materials Project in space group P31c."]}, "run_times": {"this_property": ["r²SCAN+SOC single point with band energies (14 atoms, 4×4×4 k-mesh, with a search for the band edges): 49 s on 16 vCPUs (AMD EPYC)."]}}